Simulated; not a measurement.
{"step": "Rh(EtCp)(cod)* → Rh(EtCp)* + cod*", "abbreviations": {"EtCp": "ethylcyclopentadienyl, C7H9", "cod": "1,5-cyclooctadiene, C8H12"}, "face": "Rh(100)", "about": "Part of a network of reactions for the thermal atomic layer deposition of Rh on itself. The slab was cut from the crystal at rev-vdW-DF2's lattice (a = 3.811 Å), and is 7.6 Å thick, with its lowest 60% of atoms held. In rev-vdW-DF2 its surface energy is 14% above that of the lowest face that was tried, (111). In rev-vdW-DF2's tests of this slab with Cl, CO and an adatom, a finer k-mesh than the energies' moved an energy of adsorption by up to 0.01 eV (0.6%), a wider cell (where the site was the same) by 0.007 eV (0.4%), and more held layers by 0.02 eV (1.1%), where the percentages are of those energies' mean size.", "method": "Plane-wave PAW DFT in our DFT code. rev-vdW-DF2 made the structures and vibrations, from starts that learned potentials proposed, and r²SCAN+rVV10, optB88-vdW and RPBE are single points on those structures. optB88-vdW is close kin to rev-vdW-DF2, so their agreement shows little, and RPBE has no dispersion, so it binds large fragments too weakly. A star marks what is adsorbed. Each fragment is alone in its cell on a clean face, where a film that grows is crowded and rough. Energies are electronic, with no zero-point energy unless they say so. The slab is Rh125, with its lowest 75 atoms held, in a cell of 1.82 nm² by 30 Å, with a dipole correction. Its k-mesh is 2×2 shifted for structures and 3×3 shifted for energies, which are extrapolated from a Gaussian smearing of 0.2 eV. Each energy had a search for lower electronic states. rev-vdW-DF2's also tested for a magnet, and the other methods have spin only where it found one. Wavenumbers are with the slab held still, so by the reduced mass the stretch of a bond to one of its atoms is too low, by up to about half where that atom is much the lighter. Reactants and products are each at their lowest found, and apart, from runs that aren't among those timed here. For a metal complex that any cycle doses, a whole silane, H2, O2, O3 and N2O, that is only among the forms in which it lands from the gas. Free molecules and solids were relaxed in rev-vdW-DF2 too, in cells and meshes of their own, and each method has one cutoff for them and the slab. Atoms count as bonded within 1.22 times the sum of their covalent radii plus 0.1 Å, and hollows of different stacking aren't told apart.", "search": "The learned potential PET-MAD began 64 scans, and refined the lowest. Another learned potential climbed from 32 copies of the lowest tops. DFT tried 2 of the lowest paths, and a lower one may exist. Moves between sites and conformers are taken to be faster than the step. One calculator jumped between all these structures, which is the likely cause of any warning on its trajectory's energy.", "known_errors": ["Against 15 barriers of small molecules on Ru, Rh, Ir and NiAl, derived from measurements (three are those of functionals that match molecular beams, one of them RPBE), the mean absolute error was 0.41 eV (46% of the mean size) in rev-vdW-DF2, 0.50 (55%) in r²SCAN+rVV10, 0.35 (39%) in optB88-vdW and 0.16 (18%) in RPBE. On average rev-vdW-DF2 put the 7 from the gas 0.56 eV (77%) too low, the 5 splittings on the surface 0.29 eV (31%) too low and the 3 recombinations 0.28 eV (22%) too high. In rev-vdW-DF2, 29 differences between them of over 0.2 eV (0.87 on average) were 58% off, and 86% had the right sign. So rev-vdW-DF2 missed our pass mark (0.2 eV and 25%, with differences under 50% off and 85% right in sign). RPBE met it. Trends between faces are barely tested. No measured case had a halogen, a precursor or a large ligand, or was on Mo or a silicide.", "In all 26 whole reactions that were checked against tabulated enthalpies (of metal halides, carbonyls and RuO₄), all four methods put the way from the gaseous precursor to the film too far uphill, by a mean 1.6 to 1.9 eV a molecule (47% to 57% of the mean size). Their spread doesn't show this error, and how it's shared among the steps is unknown.", "A random 162 steps were searched again on PET-MAD alone, about three times as hard and from another seed. In rev-vdW-DF2 its top was over 0.1 eV lower (about 14% of a typical barrier) in 24, and that much higher in 11. Only 10 of the lower ones were converged saddles that lead to the products, and those were at most 0.5 eV lower.", "As a test of the program alone, VASP made r²SCAN+rVV10 single points on the same structures for 1099 steps of smaller fragments without spin. Its barriers differed from our DFT code's by a mean 0.004 eV (0.6% of their mean size), and by at most 0.03."], "outcome": "On the lowest proposed path DFT couldn't converge this step's saddle, so the barrier is only an estimate, which may be too high or too low. The top is no stationary point: DFT relaxed it with its reacting coordinates held where PET-MAD's path was highest, and with springs on any other bond within the adsorbate that was about to part. Its distances from the slab were held too, as a first relaxation slid away from that point or was otherwise unsound. ", "reaction_energy_eV": {"rev-vdW-DF2": -1.91, "r²SCAN+rVV10": -2.13, "optB88-vdW": -1.91, "RPBE": -1.29, "range": "0.84 eV, 46% of their mean size (0.22 eV without RPBE)", "signs": "agree"}, "in_rev-vdW-DF2": {"apart": {"Rh(EtCp)(cod)*": "C to 1 Rh (×4)", "Rh(EtCp)*": "Rh to 4 Rh", "cod*": "C to 1 Rh (×4)"}, "at_the_top": {"bonds_to_the_slab_Å": {"C9–Rh(s)": [2.12], "C10–Rh(s)": [2.18, 2.44], "C12–Rh(s)": [2.15], "C14–Rh(s)": [2.21], "C16–Rh(s)": [2.1], "C20–Rh(s)": [2.3]}, "own_bonds_Å": {"C2–C6": 1.52, "C6–C9": 1.51, "C9–C10": 1.46, "Rh1–C12": 2.23, "C10–C12": 1.48, "Rh1–H13": 1.92, "C12–H13": 1.15, "Rh1–C14": 2.34, "C12–C14": 1.48, "C9–C16": 1.48, "C14–C16": 1.47, "C18–C20": 1.38, "C20–C22": 1.51, "C22–C25": 1.56, "Rh1–C28": 2.21, "C25–C28": 1.52, "Rh1–C30": 2.14, "C28–C30": 1.42, "C30–C32": 1.52, "C18–C35": 1.5, "C32–C35": 1.54}, "bader_charge_e": -0.17, "bader_charges_e": {"Rh1": 0.23, "C2": 0.01, "C6": 0.05, "C9": -0.06, "C10": -0.12, "C12": -0.21, "C14": -0.17, "C16": -0.09, "C18": -0.07, "C20": -0.13, "C22": 0.04, "C25": 0.05, "C28": -0.09, "C30": -0.1, "C32": 0.05, "C35": 0.05}, "work_function_eV": {"clean": 5.37, "with_it": 4.27}, "d_band_centre_of_the_bonded_atoms_when_clean_eV": -1.69, "moment_of_the_cell_μB": 0.75, "largest_move_of_a_slab_atom_Å": 0.19, "wavenumbers_cm-1": "72i 58i 27 39 50 62 70 81 96 103 116 134 154 172 185 226 239 250 283 301 336 352 369 379 421 436 453 493 529 558 573 596 609 632 642 655 722 742 750 751 791 808 823 827 831 841 860 877 890 927 958 960 963 968 987 1029 1032 1046 1055 1071 1106 1124 1154 1165 1180 1210 1213 1218 1220 1228 1233 1241 1276 1281 1309 1311 1321 1339 1348 1354 1354 1398 1410 1417 1423 1428 1438 1453 1461 1511 2424 2626 2735 2819 2835 2866 2875 2887 2889 2933 2937 2947 2954 2969 2971 2974 3007 3016 3022 3024 3083"}}, "notes": ["Rh(EtCp)(cod)* is taken as it lands from the gas, with no full bond from its Rh to the slab. A form with one may be much lower, and may be the one in which it lands on another face.", "Whatever has over nine atoms other than H is in a wider cell than the rest. Each energy is taken against its own cell's clean slab.", "In RPBE the reactant lies above the free molecule at this structure, so that method's rates here mean little."], "doubts": ["Some of these results are doubtful; see the notes after them."], "notes_on_the_results": {"doubts": ["The top has a moment in r²SCAN+rVV10 that differs from rev-vdW-DF2's by over 2 μB, so that energy may include the slab's own magnetism.", "The top had the program's warning on its electronic state: unconfirmed state."]}, "run_times": ["a search for a fragment's poses with the learned potential PET-MAD (162 atoms): 2,110 s on 16 vCPUs (AMD EPYC).", "a search for a step's saddles with the learned potential PET-MAD (162 atoms): 9,337 s on 16 vCPUs (Intel Xeon).", "a run of our DFT code that needed more memory, 2 runs (125 to 162 atoms): 249 to 21,904 s each on 16 vCPUs (AMD EPYC).", "rev-vdW-DF2 search for a saddle and its ends in our DFT code, with the learned potential PET-MAD choosing the steps (162 atoms): 24,053 s on 32 vCPUs (AMD EPYC).", "rev-vdW-DF2 relaxation of a slab in our DFT code (125 atoms): 209 s on 16 vCPUs (Intel Xeon).", "rev-vdW-DF2 single point on a slab in our DFT code, with a search for lower electronic states, 2 runs (125 to 162 atoms): 1,079 to 1,335 s each on 32 vCPUs (Intel Xeon).", "r²SCAN+rVV10 single point on a slab in our DFT code, with a search for lower electronic states (125 atoms): 852 s on 16 vCPUs (Intel Xeon).", "optB88-vdW single point on a slab in our DFT code, with a search for lower electronic states (125 atoms): 173 s on 16 vCPUs (AMD EPYC).", "RPBE single point on a slab in our DFT code, with a search for lower electronic states (125 atoms): 144 s on 16 vCPUs (AMD EPYC).", "rev-vdW-DF2 single point on a slab in our DFT code, with a search for lower electronic states (125 atoms): 90 s on 16 vCPUs (AMD EPYC).", "searches for saddles and their ends with a learned potential, and not DFT (162 atoms): 23 s on one shared H100.", "rev-vdW-DF2 relaxation of a held top in our DFT code, with the learned potential PET-MAD choosing the steps (162 atoms): 839 s on 16 vCPUs (Intel Xeon).", "r²SCAN+rVV10 single point on a slab in our DFT code, with a search for lower electronic states (162 atoms): 5,887 s on 32 vCPUs (AMD EPYC).", "optB88-vdW single point on a slab in our DFT code, with a search for lower electronic states (162 atoms): 1,331 s on 32 vCPUs (Intel Xeon).", "RPBE single point on a slab in our DFT code, with a search for lower electronic states (162 atoms): 355 s on 32 vCPUs (AMD EPYC).", "rev-vdW-DF2 force constants of an adsorbate by finite differences in our DFT code, 7 runs (162 atoms): 3,969 to 10,659 s each on 16 vCPUs (Intel Xeon)."]}